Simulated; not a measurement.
{"formula": "Na2Co3O6", "space_group": "C2/m", "property": "effective masses", "method": {"name": "r²SCAN+U without spin–orbit coupling or phonons, as the bare bands' conductivity masses, averaged over each edge's carriers at 300 K", "program": "The DFT code and BoltzTraP2 26.3.1"}, "notes": ["A carrier's mass is the harmonic mean over directions.", "The distance to the next band is the least at one k-point, among the states within 0.1 eV of the edge.", "The moments are held in their order, which a real crystal may have lost at 300 K. Another order, even of nearly the same energy, can halve or double a heavy mass.", "Values are capped at 50 mₑ. A heavier mass is only rough, and the interpolation's noise can make it far too light.", "These masses can depend strongly on the U, and with the same U two codes differed by a quarter in one of our tests. Real carriers in such a crystal may hop as small polarons, which are left out.", "The remaining notes are on the crystal's structure and ground state.", "In our tests on oxides, the gap in r²SCAN with a U missed measured ones by 0.5 eV on average, and was about as often too wide as too narrow.", "r²SCAN+U can choose the wrong magnetic order, or give one to a crystal that really has none."], "caution": "Some of these results are doubtful; see the notes after them.", "structure": {"cell": {"a": 4.9, "b": 8.482, "c": 5.593, "beta": 107.3}, "sites": [["Na", "4g", 0, 0.1685, 0], ["Co", "2c", 0, 0, 0.5], ["Co", "4h", 0, 0.334, 0.5], ["O", "4i", 0.2647, 0, 0.3162], ["O", "8j", 0.2256, 0.1659, 0.683]], "relaxed_in": "r²SCAN+U (U = 2.3 eV on Co)", "starting_structure": "a calculated one from the Alexandria database"}, "values": {"electron_mass_mₑ": "over 50", "electron_masses_by_direction_mₑ": {"at 4° from a": "over 50", "along b": "over 50", "at 4° from the normal to the ab plane": "over 50"}, "electron_density_of_states_mass_mₑ": 25, "effective_density_of_conduction_states_at_300_K_per_cm3": 3.1e+21, "distance_to_the_next_conduction_band_of_its_spin_eV": 0.18, "hole_mass_mₑ": 9.5, "hole_masses_by_direction_mₑ": {"along b": 5.2, "at 3° from the normal to the bc plane": 11, "at 3° from c": 32}, "hole_density_of_states_mass_mₑ": 18, "effective_density_of_valence_states_at_300_K_per_cm3": 2e+21, "distance_to_the_next_valence_band_of_its_spin_eV": 0.0}, "ground_state": {"method": "r²SCAN+U", "program": "dft", "energy_above_hull_meV_per_atom": 0, "magnetic_order": "antiferromagnetic"}, "notes_on_the_results": {"notes": ["Electrons: 74 mₑ at 4° from a, 78 along b and 100 at 4° from the normal to the ab plane, with a harmonic mean of 83. Their density-of-states mass, with all bands and valleys, is 24.9 mₑ. At the edge's own wavevector, the next band of its spin lies 0.21 eV higher. Among the states within 0.1 eV of the edge, that vertical distance falls to about 0.18 eV.", "The magnetic cell is twice as large as the crystal's primitive cell. That folds the bands, so the next band can be the same one, brought from another wavevector."], "on_the_method": {"known_error": "We have no test on magnets or on bands as narrow as its electrons' and holes', whose masses depend strongly on the functional and the U, and whose real carriers often hop as small polarons."}}, "run_times": {"this_property": ["r²SCAN+U single point with band energies, 6 runs (22 atoms, 192 k-points, spin-polarised): from 27 s (bands at 2 k-points) to 2.2 min (bands at 320 k-points) on 16 vCPUs (Intel Xeon), summing to 7.4 min.", "BoltzTraP2, band interpolation and Boltzmann transport (22 atoms, 22 bands, 382 irreducible k-points): 22 s on 4 vCPUs (Intel Xeon).", "Together these used 2.0 vCPU-hours."]}}